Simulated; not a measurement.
{"formula": "KAgYCl5", "space_group": "C2/c", "property": "effective masses", "method": {"name": "r²SCAN+rVV10 without spin–orbit coupling or phonons, as the bare bands' conductivity masses, averaged over each edge's carriers at 300 K", "program": "The DFT code and BoltzTraP2 26.3.1", "known_error": "We have no test on bands as narrow as its holes', whose masses depend strongly on the functional, and whose real carriers often hop as small polarons, while in our tests the electrons' masses of 12 semiconductors were 8% off HSE06's."}, "notes": ["A carrier's mass is the harmonic mean over directions.", "The distance to the next band is the least at one k-point, among the states within 0.1 eV of the edge.", "A density-of-states mass gives the effective density of states at 300 K, and can lie under the conductivity mass where a band isn't parabolic.", "The remaining notes are on the crystal's structure and ground state.", "r²SCAN+rVV10 puts Cu's and Ag's filled d levels too high, so such a compound's gap is typically 1 to 2 eV too narrow, and can close."], "values": {"electron_mass_mₑ": 0.73, "electron_masses_by_direction_mₑ": {"at 7° from [101]": 0.54, "along b": 0.71, "at 15° from [10−1]": 1.1}, "electron_density_of_states_mass_mₑ": 0.71, "effective_density_of_conduction_states_at_300_K_per_cm3": 1.5e+19, "conduction_bottom_at": "Γ", "distance_to_the_next_conduction_band_eV": 0.27, "hole_mass_mₑ": 6.5, "hole_masses_by_direction_mₑ": {"along b": 5.3, "at 11° from a": 6.6, "at 11° from the normal to the ab plane": 8.2}, "hole_density_of_states_mass_mₑ": 4.7, "effective_density_of_valence_states_at_300_K_per_cm3": 2.5e+20, "valence_top_at": "Γ", "distance_to_the_next_valence_band_eV": 0.0}, "structure": {"cell": {"a": 8.294, "b": 12.007, "c": 9.566, "beta": 106.78}, "sites": [["K", "4e", 0, 0.3649, 0.25], ["Ag", "4e", 0, 0.6675, 0.25], ["Y", "4a", 0, 0, 0], ["Cl", "4e", 0, 0.0964, 0.25], ["Cl", "8f", 0.1291, 0.1887, 0.614], ["Cl", "8f", 0.1882, 0.4337, 0.9722]], "relaxed_in": "r²SCAN+rVV10", "starting_structure": "a calculated one from the Alexandria database"}, "ground_state": {"method": "r²SCAN+rVV10", "program": "dft", "energy_above_hull_meV_per_atom": 57, "magnetic_order": "none"}, "run_times": {"this_property": ["r²SCAN+rVV10 single point with band energies, 5 runs (16 atoms, 24 k-points): from 11 s (bands at 39 k-points) to 38 s (bands at 320 k-points) on 16 vCPUs (Intel Xeon), summing to 2.2 min.", "BoltzTraP2, band interpolation and Boltzmann transport (16 atoms, 8 bands, 378 irreducible k-points): 4 s on 4 vCPUs (AMD EPYC).", "Together these used 35 vCPU-minutes."]}}